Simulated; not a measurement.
{"material": "bilayer Au₂S", "family": "van der Waals bilayers", "design": {"layer": "Au2S"}, "joint": "bilayer Au₂S", "method": "Two layers in vacuum, at 0 K, with their atoms and lattice relaxed in r²SCAN+rVV10 (PAW, 500 eV, and 700 eV for the lattice). They are also pressed up to 1.2 Å closer and relaxed again, and the lower minimum is kept. Stiffnesses are those between the layers' centres of mass, with each plane of atoms free to move as a whole, and that for shear is the mean of two directions. The parted layers keep the joint's lattice. Where a crystal has two unlike gaps that alternate, only one is calculated. Band gaps are found on a k-mesh, where any spin–orbit shift is r²SCAN's, and any shift to HSE06 is interpolated from a mesh that may be coarser. Energies and forces have no spin–orbit coupling or dipole correction. No other stacking, magnetic order or charge-density wave is sought.", "check_against_measurements": {"summary": "Against the shear modes of few-layer graphene, hBN and 18 stacks of chalcogenides, measured by Raman scattering or pump and probe, the mean shear stiffness was 38% off in a change between two of them, and it met the check's bar only without Bi₂Te₃ (Zhao et al., 2014), which had been set aside beforehand. It was too low in every case, and by 26 to 62% in the tellurides, among them MnBi₂Te₄ (Bartram et al., 2022), the only magnet or ternary, and one crystal's softer direction was threefold off (Froehlicher et al., 2017). Against breathing modes the normal stiffness was too low in 17 of 20 crystals, and most of its error is from Bi₂Te₃ and MnBi₂Te₄, whose measurements others contradict. The gap was 0.15 Å wider on average than 26 bulk crystals' (Crystallography Open Database), or 0.08 Å without the four whose outermost atoms are pnictogens. The work of separation missed its bar, and at 0.19 J/m² off in a change did no better than predicting none.", "properties": {"shear stiffness": {"bar": "met", "least_change_taken_as_resolved": "40%"}, "normal stiffness": {"bar": "missed, with an error in a change of 76% on all 20 crystals, against a bar of 28%, and 104% for predicting no change", "least_change_taken_as_resolved": "80%"}, "gap between the layers": {"bar": "missed, with an error in a change of 0.33 Å, against a bar of 0.15, and 0.64 for predicting no change", "least_change_taken_as_resolved": "0.35 Å"}}, "failed": {"work of separation": "an error in a change of 0.19 J/m², against a bar of 0.10 and 0.19 for predicting no change"}}, "start": "The layers began as they lie in a library's structure of the crystal, which a learned potential had relaxed. The library doesn't list that structure as measured. Their gap began at 2.39 Å. Once relaxed, they were pressed 1.2 Å closer and relaxed again, which led to the same energy, within 0.002 J/m².", "spins": "The calculation has no spin polarisation.", "k_mesh": [10, 10], "values": {"normal_stiffness_GPa_per_nm": 69.3, "breathing_mode_per_cm": 30.0, "breathing_mode_share_of_rigid_motion": 1.0, "shear_stiffness_GPa_per_nm": 6.6, "shear_modes_per_cm": [9.2, 9.2], "gap_between_outermost_nuclei_angstrom": 1.619, "nearest_atoms": "Au–S", "nearest_distance_angstrom": 3.53, "work_of_separation_J_per_m2": 0.36, "rigid_pull_angstrom_and_J_per_m2": [[-0.36, 0.0661], [-0.18, 0.014], [0.0, 0.0], [0.18, 0.01], [0.36, 0.0339], [0.54, 0.0647], [0.72, 0.0977], [0.9, 0.1302], [1.08, 0.1604]], "one_layer_as_it_lies_in_the_joint": {"method": "HSE06 plus r²SCAN's spin–orbit shift", "band_gap_eV": 0.99}, "bilayer": {"method": "HSE06 plus r²SCAN's spin–orbit shift", "band_gap_eV": 0.55}}, "structure_before_relaxing": {"lattice_angstrom": [[5.8176, 0.0, 0.0], [0.0, 5.8403, 0.0], [0.0, 0.0, 21.6]], "symbols": ["Au", "Au", "Au", "S", "S", "Au", "Au", "Au", "Au", "S", "S", "Au"], "positions_angstrom": [[5.801, 5.834, 8.354], [2.892, 0.006, 8.364], [0.012, 2.908, 8.355], [1.459, 4.376, 7.115], [4.367, 1.465, 9.603], [2.921, 2.932, 8.364], [5.801, 0.762, 13.236], [2.892, 0.775, 13.246], [0.012, 3.677, 13.236], [1.459, 5.144, 11.997], [4.367, 2.233, 14.485], [2.921, 3.7, 13.245]], "layer": [0, 0, 0, 0, 0, 0, 1, 1, 1, 1, 1, 1]}, "structure": {"lattice_angstrom": [[5.7116, 0.0, 0.0], [0.0, 5.7129, 0.0], [0.0, 0.0, 21.6]], "symbols": ["Au", "Au", "Au", "S", "S", "Au", "Au", "Au", "Au", "S", "S", "Au"], "positions_angstrom": [[5.713, 6.088, 8.716], [2.855, 0.374, 8.716], [0.001, 3.234, 8.715], [1.428, 4.661, 7.422], [4.284, 1.805, 9.991], [2.854, 3.233, 8.715], [5.711, 0.378, 12.884], [2.857, 0.376, 12.884], [-0.002, 3.232, 12.885], [1.428, 4.66, 11.609], [4.284, 1.804, 14.178], [2.857, 3.231, 12.885]], "layer": [0, 0, 0, 0, 0, 0, 1, 1, 1, 1, 1, 1]}, "run_times": ["r²SCAN+rVV10 relaxation of the lattice in the DFT code, 2 runs (12 atoms): 209 to 254 s each on 16 vCPUs (AMD EPYC).", "r²SCAN+rVV10 relaxation (12 atoms): 19 s on 16 vCPUs (AMD EPYC).", "r²SCAN+rVV10 relaxation, 2 runs (6 atoms): 177 to 179 s each on 4 vCPUs (AMD EPYC).", "r²SCAN+rVV10 single points, 6 runs (12 atoms): 91 to 600 s each on 16 vCPUs (AMD EPYC, Intel Xeon).", "r²SCAN+rVV10 band edges, 4 runs (6 to 12 atoms): 6 to 17 s each on 16 vCPUs (AMD EPYC).", "r²SCAN spin–orbit band edges, 2 runs (6 to 12 atoms): 48 to 108 s each on 16 vCPUs (AMD EPYC).", "HSE06 band edges, 2 runs (6 to 12 atoms): 28 to 63 s each on 16 vCPUs (AMD EPYC)."]}